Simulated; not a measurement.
{"series": "Loss of Br from CBrₙ as a radical, in the gas", "what_changes": "the number of ligands, n", "about": "These values are gathered from the members' own records, and the series may have further members that aren't given here. A pair of members is compared in the methods that have both. The methods disagree on it if two put it in opposite orders, each by more than any stated margin, and it's otherwise too close to tell if one is within that margin. Signs are counted likewise. A percentage is null where the mean size is within the margin. Agreement between methods doesn't show that they're right.", "quantities": [{"quantity": "the reaction's enthalpy at 298 K, in kJ/mol", "methods_and_checks": ["Single points, in Gaussian bases, on PBE0-D3(BJ) structures, with shared vibrational and spin–orbit terms. CCSD(T) is in a triple-zeta basis, with MP2's correction to quadruple zeta. A member may never have been made. The check that follows covers only the members that are marked as within it. On 36 measured main-group bond enthalpies (nearly all to H, halogens or alkyls, and none of them to Ga or In), ωB97M-V is off by a mean of 10 kJ/mol (3.1%), and passes the marks that were set beforehand."], "members": [{"member": "CBr3", "note": "It's within the check. The DFT code warned of CBr2 in r²SCAN-D4 (unstable start), so that method's value is less sure.", "ωB97M-V": 217.4, "PBE0-D3(BJ)": 244.9, "r²SCAN-D4": 239.0, "ωB97M(2)": 227.7, "CCSD(T)": 217.0}, {"member": "CBr2", "note": "It's within the check. The DFT code warned of CBr2 in r²SCAN-D4 (unstable start), so that method's value is less sure.", "ωB97M-V": 254.2, "PBE0-D3(BJ)": 265.5, "r²SCAN-D4": 268.7, "ωB97M(2)": 261.9, "CCSD(T)": 258.2}, {"member": "CBr", "note": "It's within the check.", "ωB97M-V": 323.2, "PBE0-D3(BJ)": 347.2, "r²SCAN-D4": 349.1, "ωB97M(2)": 323.0, "CCSD(T)": 323.4}], "agreement": {"margin": 4.0, "all methods": {"on_each_member's_sign": {"agree": 3, "disagree": 0}, "on_each_pair's_order": {"agree": 3, "disagree": 0}}, "PBE0-D3(BJ) against ωB97M-V": {"on_each_member's_sign": {"agree": 3, "disagree": 0}, "on_each_pair's_order": {"agree": 3, "disagree": 0}, "mean_difference": 20.9, "mean_absolute_difference_as_percent_of_the_mean_size": 7.9, "mean_absolute_difference_in_changes_between_members_as_percent_of_their_mean_size": 15.3}, "r²SCAN-D4 against ωB97M-V": {"on_each_member's_sign": {"agree": 3, "disagree": 0}, "on_each_pair's_order": {"agree": 3, "disagree": 0}, "mean_difference": 20.7, "mean_absolute_difference_as_percent_of_the_mean_size": 7.8, "mean_absolute_difference_in_changes_between_members_as_percent_of_their_mean_size": 10.8}, "ωB97M(2) against ωB97M-V": {"on_each_member's_sign": {"agree": 3, "disagree": 0}, "on_each_pair's_order": {"agree": 3, "disagree": 0}, "mean_difference": 5.93, "mean_absolute_difference_as_percent_of_the_mean_size": 2.3, "mean_absolute_difference_in_changes_between_members_as_percent_of_their_mean_size": 9.9}, "CCSD(T) against ωB97M-V": {"on_each_member's_sign": {"agree": 3, "disagree": 0}, "on_each_pair's_order": {"agree": 3, "disagree": 0}, "mean_difference": 1.27, "mean_absolute_difference_as_percent_of_the_mean_size": 0.6, "mean_absolute_difference_in_changes_between_members_as_percent_of_their_mean_size": 4.2}}}, {"quantity": "the length of the bond that breaks, in Å", "methods_and_checks": ["Relaxed in PBE0-D3(BJ), in the DFT code. On 33 measured gas-phase bond lengths, PBE0-D3(BJ) is off by a mean of 0.009 Å (0.5%), and passes the marks that were set beforehand."], "members": [{"member": "CBr3", "PBE0-D3(BJ)": 1.862}, {"member": "CBr2", "PBE0-D3(BJ)": 1.875}, {"member": "CBr", "PBE0-D3(BJ)": 1.812}]}]}